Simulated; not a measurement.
{"material": "amorphous In₂₀As₉Te₇₁", "family": "selector and phase-change alloys", "design": {"base": "Te", "second": "As", "second_percent": 9, "third": "In", "third_percent": 20, "fourth": null, "fourth_percent": 0}, "nominal_atomic_percent": {"As": 9.0, "In": 20.0, "Te": 71.0}, "method": "One cell of this glass, which learned potentials quenched from the melt and DFT then relaxed. One cell's values scatter about the glass's. The melts were cooled under a load, which was chosen to bring six trial glasses near their measured densities. So fast a quench leaves more disorder than a real glass has, and the composition may really crystallise or unmix. VASP then calculated the cells in r²SCAN+rVV10 at one k-point, without spin. A cell counts as relaxed if no force is over 0.15 eV/Å. A learned potential proposes how the ions follow a strain or a field, and directions in which it slides are pinned. That can leave one cell's modulus a fifth too high. The moduli are Voigt's averages, an upper bound. Neighbours are counted within 0.4 Å of the sum of their covalent radii but not across four-membered rings, and their means are over the atoms. The mean bond length averages each kind of bond's median. The formation energy is from the elements' crystals and molecules, whose runs had their own cutoff and k-meshes, with no correction. The electrons' responses are plain r²SCAN's. The spectrum is of independent electrons on a finer mesh, with the empty bands raised by HSE06's shift. Tauc's line is fitted where α is 100,000 to 400,000 per cm. The index is at 1550 nm, from that spectrum alone. The index leaves out the defects' absorption, below the Tauc gap or under 0.25 eV in r²SCAN. A nearly gapless cell's index can be a fifth from the others'.", "check_against_measurements": {"summary": "Against measurements on chalcogenide films and glasses, this method's mean error, and its root-mean-square error in a change, were: density 3% low and 4% (32 cases, and 1 with no value); Young's modulus 14% low and 20% (32 cases); index 7% high and 11% (18 cases); dielectric constant κ 4% high and 24% (8 cases, and 2 with no value); Tauc gap 22% low and 29% (27 cases). Over amorphous materials of all sorts, they were 1% high and 2% for 50 bond lengths, and 1% high and 13% for 53 coordination numbers. Between like materials the Tauc gap did no better than predicting no change. There were too few cases to judge dielectric constant κ. No formation energy or thermal conductivity was compared.", "properties": {"density": {"bar": "met", "least_change_taken_as_resolved": "10%"}, "Young's modulus": {"bar": "missed, with an error in a change of 20%, against a bar of 13% and 44% for predicting no change", "least_change_taken_as_resolved": "22%"}, "refractive index": {"bar": "missed, with an error in a change of 11%, against a bar of 3.5% and 22% for predicting no change", "least_change_taken_as_resolved": "13%"}, "mean bond length": {"bar": "missed, with an error in a change of 2.7% among films, against a bar of 2% and 22% for predicting no change", "least_change_taken_as_resolved": "4%"}, "mean coordination number": {"bar": "missed, with an error in a change of 13% (15% among films), against a bar of 10% and 69% for predicting no change", "least_change_taken_as_resolved": "17%"}}, "failed": {"Tauc gap, between like materials": "an error in a change of 29%, against a bar of 9% and 24% for predicting no change"}}, "atoms_in_the_cell": {"As": 9, "In": 19, "Te": 69}, "density_g_per_cm3": 5.677, "youngs_modulus_gpa": 21.978, "mean_coordination": 2.928, "mean_bond_length_angstrom": 2.838, "formation_energy_ev_per_atom": -0.092, "bulk_modulus_gpa": 17.946, "shear_modulus_gpa": 8.48, "failures": [], "structure_from_the_learned_potential": {"cubic_cell_side_angstrom": 14.9, "positions_angstrom": {"As": [[0.34, 0.661, 14.169], [14.073, 0.163, 1.363], [1.617, 3.633, 10.58], [13.587, 8.602, 13.803], [3.315, 3.856, 0.979], [13.455, 14.679, 12.639], [8.062, 0.563, 8.537], [9.037, 14.039, 1.551], [5.726, 4.434, 0.746]], "In": [[14.059, 1.051, 4.934], [11.677, 5.32, 11.698], [12.933, 8.574, 9.441], [4.687, 9.337, 6.575], [5.898, 10.839, 9.992], [7.205, 6.364, 4.051], [2.332, 9.663, 0.443], [12.75, 12.159, 6.729], [8.1, 8.559, 7.197], [3.366, 6.83, 3.116], [4.877, 2.093, 13.122], [0.106, 0.056, 8.8], [9.8, 6.635, 14.786], [8.15, 4.51, 7.253], [5.308, 2.749, 5.008], [2.183, 6.749, 12.179], [9.555, 11.829, 5.067], [14.246, 7.895, 3.109], [10.219, 10.395, 0.077]], "Te": [[8.812, 4.077, 3.261], [7.157, 13.515, 14.592], [14.48, 6.087, 5.357], [13.861, 5.3, 10.019], [2.63, 1.301, 11.494], [14.645, 9.196, 7.101], [2.267, 3.185, 7.384], [14.799, 12.503, 10.485], [1.886, 13.461, 14.266], [9.319, 10.947, 7.856], [4.114, 8.514, 13.368], [12.331, 11.664, 9.466], [9.839, 3.175, 12.255], [4.635, 10.819, 1.467], [0.191, 8.775, 11.637], [2.468, 12.03, 8.83], [3.475, 10.612, 11.484], [7.03, 0.53, 12.202], [5.887, 8.027, 8.844], [10.537, 1.166, 9.433], [10.314, 14.031, 11.492], [3.804, 11.858, 3.858], [11.856, 5.875, 8.148], [7.671, 10.726, 13.63], [9.763, 8.416, 1.994], [2.938, 4.085, 3.569], [3.952, 1.329, 0.764], [8.059, 7.63, 12.777], [5.061, 13.251, 11.87], [3.544, 5.409, 10.087], [6.85, 2.125, 2.701], [2.587, 8.907, 4.768], [0.14, 11.354, 14.877], [7.939, 11.988, 2.808], [12.56, 6.107, 14.213], [3.041, 0.379, 8.861], [5.576, 5.286, 6.169], [13.626, 10.606, 2.929], [12.09, 6.02, 2.943], [1.106, 0.903, 2.938], [3.683, 0.553, 5.486], [9.638, 6.573, 6.004], [6.385, 2.195, 9.759], [1.963, 9.227, 8.699], [11.675, 9.852, 12.645], [5.679, 13.987, 4.058], [7.937, 4.693, 10.048], [11.255, 12.84, 0.891], [0.171, 13.577, 6.253], [6.876, 9.184, 4.69], [11.814, 10.017, 5.079], [11.481, 0.78, 3.863], [1.819, 5.941, 7.099], [11.112, 0.839, 13.613], [12.515, 2.289, 1.323], [11.277, 3.233, 7.128], [10.681, 14.127, 6.179], [8.522, 11.081, 10.877], [5.344, 4.823, 13.048], [5.147, 12.003, 7.531], [1.261, 7.145, 1.156], [8.041, 1.844, 6.26], [9.77, 7.144, 10.523], [0.931, 4.401, 13.051], [14.157, 4.125, 3.126], [14.222, 2.75, 7.213], [5.753, 6.969, 1.563], [9.213, 3.902, 0.164], [13.705, 1.633, 10.809]]}}, "structure_relaxed_by_dft": {"cubic_cell_side_angstrom": 15.053, "positions_angstrom": {"As": [[0.326, 0.694, 14.18], [14.236, 0.196, 1.263], [1.651, 3.517, 10.631], [13.78, 8.619, 13.856], [3.241, 4.042, 0.794], [13.526, 14.78, 12.744], [8.079, 0.502, 8.574], [9.056, 14.181, 1.626], [5.684, 4.446, 0.843]], "In": [[14.213, 0.941, 4.881], [11.687, 5.274, 11.839], [13.466, 9.119, 9.357], [4.573, 9.434, 6.77], [6.005, 10.96, 10.1], [7.293, 6.467, 4.177], [2.334, 9.867, 0.442], [12.849, 12.391, 6.772], [8.172, 8.625, 7.242], [3.422, 6.923, 3.088], [4.984, 2.124, 13.243], [0.167, 0.217, 8.79], [9.943, 6.612, 0.019], [8.029, 4.674, 7.477], [5.016, 2.91, 4.61], [2.215, 6.741, 12.122], [9.691, 11.817, 5.085], [14.417, 8.006, 3.097], [10.365, 10.491, 0.115]], "Te": [[8.831, 4.107, 3.251], [7.235, 13.622, 14.774], [14.355, 6.265, 5.399], [13.834, 5.361, 10.095], [2.737, 1.236, 11.624], [0.129, 9.289, 7.113], [2.123, 3.501, 7.004], [0.097, 12.797, 10.62], [1.847, 13.598, 14.131], [9.532, 10.957, 7.895], [4.03, 8.58, 13.42], [12.673, 11.91, 9.598], [10.019, 3.024, 12.442], [4.679, 10.99, 1.427], [0.195, 8.821, 11.647], [2.652, 12.46, 8.899], [3.544, 10.801, 11.658], [7.169, 0.466, 12.566], [5.998, 8.128, 8.969], [10.539, 0.565, 9.747], [10.173, 13.822, 11.951], [3.902, 11.958, 3.884], [11.996, 6.845, 8.532], [7.841, 10.453, 13.676], [9.861, 8.513, 2.047], [2.724, 4.174, 3.411], [3.779, 1.479, 0.644], [8.076, 7.581, 13.117], [5.267, 13.318, 12.062], [3.564, 5.306, 10.11], [7.173, 1.78, 3.246], [2.618, 9.048, 4.674], [0.134, 11.543, 14.977], [7.967, 12.122, 2.891], [12.689, 6.166, 14.306], [3.131, 0.506, 8.871], [5.535, 5.232, 6.169], [13.834, 10.763, 2.969], [12.146, 6.191, 2.9], [1.135, 0.79, 2.905], [3.698, 0.628, 5.592], [9.64, 6.523, 6.067], [6.488, 2.193, 9.829], [2.22, 9.557, 8.871], [11.892, 10.032, 12.845], [5.748, 14.125, 4.306], [8.005, 4.631, 10.268], [11.303, 12.979, 0.966], [0.193, 13.675, 6.294], [6.825, 9.317, 4.835], [12.088, 10.144, 5.15], [11.644, 0.747, 3.749], [1.47, 6.183, 7.213], [11.215, 0.703, 13.835], [12.715, 2.357, 1.293], [11.384, 2.967, 7.835], [10.775, 14.226, 6.078], [8.69, 10.984, 10.957], [5.338, 4.896, 13.291], [5.286, 12.154, 7.624], [1.3, 7.298, 1.12], [8.985, 2.098, 6.642], [9.886, 7.237, 10.721], [0.719, 4.488, 12.909], [14.132, 4.199, 3.211], [14.439, 2.683, 7.151], [5.864, 6.996, 1.609], [9.263, 3.875, 0.291], [13.591, 1.529, 10.831]]}}, "run_times": ["melt and quench on a learned NEP in LAMMPS, and an anneal on PET-MAD-S 1.6, 6 runs (97 to 103 atoms): 1,175 to 1,326 s each on 4 vCPUs (AMD EPYC).", "r²SCAN+rVV10 relaxation in VASP, 6 runs (97 to 103 atoms): 598 to 2,977 s each on 16 vCPUs (AMD EPYC, Intel Xeon).", "r²SCAN response to a field in VASP, 3 runs (97 to 103 atoms): 1,366 to 7,911 s each on 16 vCPUs (AMD EPYC, Intel Xeon).", "r²SCAN+rVV10 elastic constants in VASP, 6 runs (97 to 103 atoms): 883 to 1,308 s each on 16 vCPUs (AMD EPYC, Intel Xeon).", "HSE06 levels in VASP, 4 runs (97 to 103 atoms): 171 to 351 s each on 16 vCPUs (AMD EPYC, Intel Xeon).", "r²SCAN optical spectrum in VASP, 4 runs (97 to 103 atoms): 504 to 652 s each on 16 vCPUs (AMD EPYC).", "r²SCAN+rVV10 force constants in VASP, 2 runs (103 atoms): 564 to 965 s each on 16 vCPUs (AMD EPYC).", "r²SCAN response to a field in VASP, with no result: 14,255 s on 16 vCPUs (AMD EPYC)."]}